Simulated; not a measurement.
{"material": "amorphous In₄₈Ga₃₆Sn₁₆ oxide", "family": "amorphous oxide semiconductors", "design": {"base": "In", "second": "Sn", "second_percent": 16, "third": "Ga", "third_percent": 36, "fourth": null, "fourth_percent": 0}, "nominal_atomic_percent": {"Ga": 13.95, "In": 18.6, "O": 61.24, "Sn": 6.2}, "method": "The learned potential PET-MAD-S 1.6 cooled 6 melts of about 98 atoms (starting temperature 3100 to 3700 K) at 69 to 81 K/ps, with its pressure corrected to DFT's, to 45% of their starting temperature, and then to 300 K in a few ps. r²SCAN+rVV10 then relaxed each glass's atoms and volume at 0 K. Springs kept the hot anions from pairing. So fast a quench leaves more disorder than a real glass has, and the composition may really crystallise or unmix. VASP then calculated the cells in r²SCAN+rVV10 at one k-point, without spin. A cell counts as relaxed if no force is over 0.15 eV/Å. A learned potential proposes how the ions follow a strain or a field, and directions in which it slides are pinned. That can leave one cell's modulus a fifth too high. The moduli are Voigt's averages, an upper bound. Neighbours are counted within 1.32 times the cation's usual distance to its three nearest anions, and their means are over the cations. The mean bond length averages each kind of bond's median. The formation energy is from the elements' crystals and molecules, whose runs had their own cutoff and k-meshes, with no correction. The electrons' responses are plain r²SCAN's. ε∞ is from our DFT code, by perturbation theory on a 3×3×3 mesh, with the cells as VASP had relaxed them. The ions' part of κ is VASP's, with Born charges from a finite field at one k-point. The spectrum is VASP's, of independent electrons on a 3×3×3 mesh, with the empty bands raised by HSE06's shift. Tauc's line is fitted where α is 30,000 to 200,000 per cm, and no gap is given where it ends well below the cells' lowest transitions. The index is at 633 nm, from our DFT code's ε∞, with that spectrum's dispersion.", "check_against_measurements": {"summary": "Against measurements on dense films and bulk glasses of oxides and oxynitrides, this method's mean error, and its root-mean-square error in a change, were: density 1% low and 5% (45 cases); Young's modulus 18% low and 21% (29 cases); index 1% high and 3% (34 cases); dielectric constant κ 3% low and 37% (76 cases); Tauc gap 13% low and 23% (31 cases, and 1 with no value). Over amorphous materials of all sorts, they were 1% high and 2% for 50 bond lengths, and 1% high and 13% for 53 coordination numbers. No formation energy or thermal conductivity was compared. Those cases had ε∞ from VASP's finite field at one k-point, so the index and κ with our DFT code's ε∞ haven't been compared with measurements.", "properties": {"density": {"bar": "met", "least_change_taken_as_resolved": "12%"}, "Young's modulus": {"bar": "missed, with an error in a change of 21% (23% among films), against a bar of 11% and 64% for predicting no change", "least_change_taken_as_resolved": "26%"}, "refractive index": {"bar": "missed, with an error in a change of 4.1% among films, against a bar of 3.5% and 19% for predicting no change", "least_change_taken_as_resolved": "7%"}, "dielectric constant κ": {"bar": "missed, with an error in a change of 37% (45% among films), against a bar of 15% and 90% for predicting no change", "least_change_taken_as_resolved": "57%"}, "mean bond length": {"bar": "missed, with an error in a change of 2.7% among films, against a bar of 2% and 22% for predicting no change", "least_change_taken_as_resolved": "4%"}, "mean coordination number": {"bar": "missed, with an error in a change of 13% (15% among films), against a bar of 10% and 69% for predicting no change", "least_change_taken_as_resolved": "17%"}}}, "density_g_per_cm3": {"mean": 6.297, "standard_error": 0.039, "cells": 6}, "youngs_modulus_gpa": {"mean": 109.487, "standard_error": 4.868, "cells": 6}, "refractive_index": {"mean": 2.085, "standard_error": 0.01, "cells": 4}, "static_dielectric_constant": {"mean": 14.271, "standard_error": 0.943, "cells": 4}, "mean_coordination": {"mean": 5.328, "standard_error": 0.028, "cells": 6}, "mean_bond_length_angstrom": {"mean": 2.058, "standard_error": 0.003, "cells": 6}, "formation_energy_ev_per_atom": {"mean": -1.85, "standard_error": 0.005, "cells": 6}, "reuss_lower_bound_on_youngs_modulus_gpa": 90.776, "neighbours": {"Ga": {"O": {"number": 4.646, "median_distance_angstrom": 1.892}}, "In": {"O": {"number": 5.655, "median_distance_angstrom": 2.156}}, "O": {"Ga": {"number": 1.052, "median_distance_angstrom": 1.892}, "In": {"number": 1.718, "median_distance_angstrom": 2.156}, "Sn": {"number": 0.599, "median_distance_angstrom": 2.07}}, "Sn": {"O": {"number": 5.865, "median_distance_angstrom": 2.07}}}, "notes_on_the_results": {"remarks": ["HSE06's highest filled and lowest empty levels at Γ, which may be a defect's, lie 2.56, 2.12, 2.43, 2.37 eV apart in the cells. It puts the six levels on each side of the gap 1.12 eV further apart, on average, than r²SCAN does.", "No Tauc gap is given, since the fitted line ends below the cells' lowest transitions.", "The cells' own indices are 2.062, 2.106, 2.094, 2.077, and those cells' mean density is 6.276 g/cm³."]}, "run_times": ["r²SCAN response to a field in our DFT code, 4 runs (98 atoms): 26 to 28 s each on one H100."]}